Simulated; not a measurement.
{"formula": "BiIn2MoO8", "space_group": "Cmmm", "property": "plasma frequency and Fermi velocity", "method": {"name": "r²SCAN", "program": "The DFT code and BoltzTraP2 26.3.1", "known_error": "In our tests on 28 metals, its plasma frequencies missed the measured ones by 13% in the median and were mostly too high, most of all in the magnets Fe and FeSn, at 1.7 and 2.6 times the measured."}, "notes": ["BoltzTraP2 interpolated the bands from 555 irreducible k-points. The sums over the Fermi surface are at 300 K, without spin–orbit coupling. The plasma frequency is Drude's, unscreened. All electrons are taken to have one mean free path λ, which isn't calculated. Correlations that make electrons heavier are left out."], "caution": "Some of these results are doubtful; see the notes after them.", "structure": {"cell": {"a": 6.781, "b": 6.953, "c": 6.581}, "sites": [["Bi", "2a", 0, 0, 0], ["In", "4l", 0, 0.5, 0.2589], ["Mo", "2d", 0, 0, 0.5], ["O", "4g", 0.312, 0, 0], ["O", "4h", 0.2844, 0, 0.5], ["O", "8n", 0, 0.1862, 0.2826]], "relaxed_in": "r²SCAN", "starting_structure": "a calculated one from the Alexandria database"}, "values": {"plasma_frequency_eV": 2.88, "rms_fermi_velocity_1e5_m_per_s": 5.74, "resistivity_times_mean_free_path_1e-16_ohm_m2": 35.9, "lowest_plasma_frequency_eV": 0.11, "highest_plasma_frequency_eV": 3.82, "resistivity_times_mean_free_path_along_best_axis_1e-16_ohm_m2": 23.3, "resistivity_times_mean_free_path_along_worst_axis_1e-16_ohm_m2": null}, "ground_state": {"method": "r²SCAN", "program": "dft", "energy_above_hull_meV_per_atom": 104, "magnetic_order": "none"}, "notes_on_the_results": {"notes": ["The plasma frequency is 3.82 eV along c, 3.21 along a and 0.11 along b, with a root mean square of 2.88. On their own k-mesh, these sums have 0.12 states per eV and atom at the Fermi level.", "The resistivity times λ is 23.3 × 10⁻¹⁶ Ω m² along c, 24.7 along a and 20000 along b, with a harmonic mean of 35.9. A product of over 999 isn't given as a value, since it is only rough, and the k-mesh's noise can make it far too low.", "A plasma frequency under 0.2 eV may be mostly the k-mesh's noise."]}, "run_times": {"this_property": ["r²SCAN single point with band energies, 5 runs (12 atoms, 300 k-points): from 10 s (bands at 93 k-points) to 21 s (bands at 228 k-points) on 16 vCPUs, summing to 71 s.", "BoltzTraP2, band interpolation and Boltzmann transport, 3 runs (12 atoms, 1 band): from 2 s (228 irreducible k-points) to 3 s (555 irreducible k-points) on 4 vCPUs (Intel Xeon), summing to 8 s.", "Together these used 19 vCPU-minutes."]}}